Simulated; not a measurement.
{"formula": "Zn2MoO4(TeO3)", "space_group": "P2_1", "property": "point defect", "of": {"defect": "Mo on Te's site"}, "method": {"name": "HSE06 supercell at one k-point, with the atoms held where r²SCAN left them after a search in PBEsol, and corrected for its size", "program": "VASP 6.6.1, with our DFT code for the band gap and the permittivities, and pydefect 0.10.1 for the correction"}, "notes": ["Charges from +2 to −4 were calculated, in a supercell of 66 atoms whose images lie 9.6 Å apart. There, at one mean-value k-point, away from Γ, VASP relaxed 28 defect structures with PBEsol, and then, with r²SCAN, the best at each charge that the defect held. A relaxation stops, often at its first step in the second functional, once it is predicted to gain under 4 meV more in the first or 8 meV in the second, and that gain is counted. One that runs out of steps may have up to 50 meV left. The size correction (after Kumagai and Oba) uses a static permittivity of 9.0 to 11.9 by axis.", "VASP then ran HSE06 on six of the defect's structures and on the perfect cell, with the atoms held. Those are the states that were stable in r²SCAN or might become so, with any other spin that lay lowest in PBEsol but that neither of the two could hold, and the hybrid hasn't tested any other charge. The valence-band top is the perfect cell's highest level, moved by r²SCAN's step from its k-point to the true top, and the gap of 4.8 eV is HSE06's by our DFT code. These values leave out spin–orbit coupling, which hardly changes the ground state's gap.", "Where Mo has a partly filled d or f shell, its levels are less sure, since its structures and spins come from semilocal functionals, and a hybrid too can misplace such a shell.", "Each charge's spin was chosen at a k-point that splits degenerate levels, and in PBEsol unless another came close there, so a higher one may be the true one. Only the nearest neighbours are listed, so longer bonds may be left out.", "The remaining notes are on the crystal's structure and ground state.", "In a wide-gap oxide of Ti, V, Nb, Ta, Mo or W, the gap in r²SCAN is typically 0 to 15% below the measured edge of absorption, by our tests."], "caution": "Some of these results are doubtful; see the notes after them.", "values": {"host_band_gap_eV": 4.8, "stable_charges": [2, 1, 0, -1], "transition_levels": [{"charges": "+2/+1", "above_valence_band_eV": 2.58, "below_conduction_band_eV": 2.22}, {"charges": "+1/0", "above_valence_band_eV": 3.46, "below_conduction_band_eV": 1.34}, {"charges": "0/-1", "above_valence_band_eV": 4.23, "below_conduction_band_eV": 0.56}]}, "structure": {"cell": {"a": 5.163, "b": 8.43, "c": 7.267, "beta": 99.53}, "sites": [["Zn", "2a", 0.0233, 0, 0.2616], ["Zn", "2a", 0.4476, 0.176, 0.9859], ["Mo", "2a", 0.4227, 0.67, 0.4832], ["Te", "2a", 0.0141, 0.8886, 0.8574], ["O", "2a", 0.1882, 0.346, 0.954], ["O", "2a", 0.2057, 0.6972, 0.8689], ["O", "2a", 0.2212, 0.5204, 0.5522], ["O", "2a", 0.2454, 0.8484, 0.4473], ["O", "2a", 0.2522, 0.9891, 0.0487], ["O", "2a", 0.2872, 0.1935, 0.3453], ["O", "2a", 0.4966, 0.1096, 0.7337]], "relaxed_in": "r²SCAN", "starting_structure": "a measured one from the Crystallography Open Database"}, "ground_state": {"method": "r²SCAN", "program": "our DFT code", "energy_above_hull_meV_per_atom": 0, "magnetic_order": "none"}, "notes_on_the_results": {"notes": ["As the Fermi level rises through the gap, the defect's charge goes from +2 to +1, then 0, then −1. (+2/+1) lies 2.58 eV above the valence-band top and 2.22 eV below the conduction-band bottom. (+1/0) lies 3.46 eV above the valence-band top and 1.34 eV below the conduction-band bottom. (0/−1) lies 4.23 eV above the valence-band top and 0.56 eV below the conduction-band bottom.", "Counting from the valence-band top, the study from r²SCAN's energies, in the same gap, has (+2/+1) at 2.61 eV; (+1/0) at 3.41 eV; (0/−1) at 4.21 eV.", "At a charge of +2, it has 4 O at 1.73 to 1.97 Å, where Te had 3 O at 1.89 Å, and lies 0.3 Å off the site, and 2 O atoms have moved 0.9 to 1.1 Å off their sites. At a charge of +1, with one unpaired electron and 86% of the atoms' spin on one Mo, it has 4 O at 1.80 to 1.99 Å, where Te had 3 O at 1.89 Å, and one O atom has moved 1.3 Å towards the defect's site. At a charge of 0, with two unpaired electrons and 86% of the atoms' spin on one Mo, it has 5 O at 1.88 to 2.22 Å, where Te had 3 O at 1.89 Å, and lies 0.3 Å off the site, and one O atom has moved 1.2 Å towards the defect's site. At a charge of −1, with one unpaired electron and 90% of the atoms' spin on two Mo, it has 5 O at 1.89 to 2.22 Å, where Te had 3 O at 1.89 Å, and lies 0.3 Å off the site, and one O atom has moved 1.3 Å towards the defect's site.", "At a charge of 0, HSE06 leaves a force of 1.1 eV/Å, net of any in the perfect cell, on an atom, so that state might gain up to some tenths of an eV by relaxing.", "In r²SCAN another spin lay about as low at a charge of −1. The hybrid may not have been run with that spin, so such a charge may be more stable than it seems here.", "In the study in r²SCAN, the last electron at a charge of −1 is bound hardly more deeply, if at all, than one that traps itself in the perfect crystal, which gains 0.65 eV with its self-interaction avoided. So it may belong or pass to the host, and that charge may not be stable. In such a compound of Mo, HSE06's gap may be too wide as well as too narrow, and the levels' depths err with it."], "on_the_method": {"known_error": "This sort of defect wasn't checked systematically, but donors' levels deeper than 0.1 eV were 0.3 eV from measured ones on average, and anion vacancies' 0.5 eV."}}, "run_times": {"this_property": ["Our DFT code, r²SCAN single point (22 atoms, 36 k-points): 15 s on 4 vCPUs (AMD EPYC).", "Our DFT code, HSE06 single point with band energies (22 atoms, 20 k-points, bands at 1 k-point): 78 s on 16 vCPUs (AMD EPYC).", "Our DFT code, r²SCAN single point with band energies (22 atoms, 72 k-points, bands at 4 k-points): 12 s on 16 vCPUs (AMD EPYC).", "Our DFT code, r²SCAN DFPT Γ-point phonons, permittivity and Born charges with their ground state (22 atoms, 36 k-points, further k-points of its own for the field's response): 92 s on 16 vCPUs (AMD EPYC).", "pydefect, finite-size charge corrections, 36 runs: 2 to 3 s each on 4 vCPUs, summing to 78 s.", "Its runs, timed or not, include those on the perfect crystal, and the semilocal search for the defect's structures."]}}